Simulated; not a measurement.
{"formula": "CrSeS", "space_group": "P6_3mc", "property": "refractive index and optical absorption", "method": {"name": "r²SCAN+rVV10 by independent particles, moved to HSE06's gap, without excitons, local fields, phonons or spin–orbit coupling", "program": "dft", "known_error": "We have no test on magnets, and in our tests on 54 other crystals with direct gaps over 1.2 eV, it missed the refractive index measured below the gap by 3% on average."}, "notes": ["In a magnet one shift for all transitions is crude, and those within an ion's own shell, which colour many such crystals, are missing. Its magnetic order, with its orbitals, has less symmetry than the given structure, and so adds to any difference between polarisations. Domains, or warmth, would average that part out. Local fields would lower the index and the absorption most for light polarised perpendicular to its layers. In our tests on four layered semiconductors, that index less the one within the layers was 0.2 to 0.6 too high, so a large birefringence may be half the real one, and a small one many times too small or of the wrong sign.", "HSE06 can open a false gap in a magnetic chalcogenide, pnictide or intermetallic compound of V, Cr, Fe, Co or Ni that is really a metal, or make a real gap far too wide: in one of our tests three times the measured one.", "The onsets share the error of HSE06's gap. In our tests on 44 magnetic insulators of 3d metals, HSE06 missed the measured gap, mostly an edge of absorption, by 0.7 eV on average, and was usually too wide.", "The remaining notes are on the crystal's structure and ground state.", "Without a U, the gap in r²SCAN+rVV10 of a compound with moments on an open d shell can be several times too narrow.", "r²SCAN+rVV10 can choose the wrong magnetic order, or give one to a crystal that really has none."], "caution": "Some of these results are doubtful; see the notes after them.", "structure": {"cell": {"a": 3.214, "c": 12.488}, "sites": [["Cr", "2a", 0, 0, 0], ["Se", "2b", "1/3", "2/3", 0.1298], ["S", "2b", "1/3", "2/3", 0.8878]], "relaxed_in": "r²SCAN+rVV10", "starting_structure": "a calculated one from the Open Quantum Materials Database"}, "values": {"refractive_index_at_long_wavelengths": 4.48, "electronic_permittivity": 20.1, "refractive_index_at_589_nm": 4.42, "refractive_index_at_589_nm_by_polarisation": {"across c": 4.67, "along c": 3.88}, "birefringence_at_long_wavelengths": 1.939, "birefringence_at_589_nm": 1.137, "abbe_number": null, "onset_of_direct_absorption_at_1_per_μm_eV": 0.76, "onset_above_band_gap_eV": 0.17, "onset_of_direct_absorption_at_10_per_μm_eV": 0.86, "direct_absorption_at_589_nm_per_μm": 23, "efficiency_of_an_ideal_solar_cell_0.5_μm_thick_by_direct_absorption_percent": 17.0}, "ground_state": {"method": "r²SCAN+rVV10", "program": "dft", "energy_above_hull_meV_per_atom": 202, "magnetic_order": "antiferromagnetic", "kind_of_order_is_decided_in_this_method": false}, "notes_on_the_results": {"notes": ["Every transition is moved up by 0.20 eV, which makes the least direct gap 0.76 eV, as in HSE06. The band gap in HSE06 is 0.60 eV, and without phonons nothing is absorbed between the two.", "The transition across r²SCAN+rVV10's least direct gap is weak: its Kane energy 2|p|²/m is 0.36 eV, as a mean over polarisations (0.54 across c and 0.01 along c). The first transition at that point whose mean Kane energy is 1 eV or more lies 2.19 eV higher. But absorption is strong just above that gap, so the transition across the least direct gap doesn't describe the edge.", "Some polarisation reaches 1 per μm at 0.76 eV, and at 0.87 eV all of them do, a spread of 0.10 eV. By axis, it is first reached at 0.76 eV across c and 0.87 eV along c.", "Up to 8 eV, the mean ε₂, smoothed, has peaks of 30 at 1.0 eV, 14 at 2.3 eV and 15 at 3.7 eV.", "Light of 589 nm lies above the direct gap, so the index there is the real part of a complex one, which we haven't tested and which can change fast with the wavelength. The mean index doesn't rise from 656 nm to 486, where it is 3.68 and 3.49, so it has no Abbe number.", "Sunlight (AM1.5G) offers 62.3 mA/cm² above the band gap of 0.60 eV, of which a film 500 nm thick on a mirror, with no reflection at its front, absorbs 56.6 by direct transitions. With only the radiative loss of a perfect absorber with that gap, a film's efficiency would be 17.0%.", "The order of its spins splits polarisations that the given structure makes alike, so the spread of the onsets is unsure, and the birefringence may owe something to that order.", "The remaining notes are on the crystal's structure and ground state.", "The magnetic order is undecided, since the states that were compared may fill their orbitals differently.", "In its magnetic order, a distortion strains the crystal by up to 0.6%, which is averaged out in the structure that is given."]}, "run_times": {"this_property": ["HSE06 single point with band energies (24 atoms, 18 k-points, bands at 9 k-points, spin-polarised): 4.2 min on 16 vCPUs (AMD EPYC).", "PBEsol+U single point, 6 runs (24 atoms, 8 k-points, spin-polarised): 13 to 49 s each on 4 vCPUs (AMD EPYC), summing to 2.0 min.", "PBEsol+U search for the lowest filling of the orbitals (24 atoms, 8 k-points, spin-polarised, light settings): 20 s on 4 vCPUs (AMD EPYC).", "HSE06 single point (24 atoms, 18 k-points, spin-polarised): 7.3 min on 16 vCPUs (AMD EPYC).", "r²SCAN+rVV10 single point with independent-particle optics, 2 runs (24 atoms, 108 k-points, spin-polarised): 75 s (1 k-point for the optics, 73 empty bands) and 40 min (128 empty bands) on 16 vCPUs (AMD EPYC).", "Together these used 14 vCPU-hours."]}}